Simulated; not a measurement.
{"formula": "LaPdAs", "space_group": "P6_3/mmc", "property": "Seebeck coefficient against doping and temperature", "of": {"carriers": "electrons"}, "method": {"name": "Boltzmann equation at a constant relaxation time, on HSE06's bands with spin–orbit coupling, as our own script fitted them to its levels and r²SCAN's", "program": "The DFT code and BoltzTraP2 26.3.1", "known_error": "In our tests on five undoped semimetals at 300 K, it had the wrong sign in two, and missed the measured coefficients by 8 to 79 μV/K, while it gave another, Fe₂VAl, a false gap of about 1 eV. In later tests with the DFT code on ScAs and WSi₂, whose bands overlap by over 1 eV, it had the right signs, and missed their small coefficients by up to 7 μV/K. Our only test on a doped crystal whose bands overlap by over 0.1 eV in r²SCAN was Cu₃SbSe₄, which is really a semiconductor, and there it missed measured coefficients by up to 370 μV/K. Our checks add no k-points between the lines that a note describes, so a value can occasionally be off by several times what they show, above all where many bands cross near an edge, as in a supercell."}, "notes": ["Each mass is that of one parabolic band with as many electrons and the same conductivity or Seebeck coefficient. Those are of the electrons alone, and count the undoped crystal's own among them.", "The values without an axis are for grains of all orientations side by side.", "While one sign of carrier conducts, the coefficient depends on how the relaxation time changes with energy, and not on its length. The second set of values has scattering in proportion to the density of states, which in doped crystals missed measurements by more, nearly always falling short, and sometimes had the wrong sign. Among undoped semimetals it had the measured sign in CoSi, NbP, NbAs, TaAs and ScAs, but on r²SCAN's bands not in Fe₂VAl.", "Doping only moves the Fermi level in the static crystal's bands, which is crude at 10²¹ per cm³. Phonon drag and polarons are left out, and whether the crystal can be so doped or so heated isn't calculated."], "caution": "Some of these results are doubtful; see the notes after them.", "values": {"net_doping_per_cm3": [1e+18, 1e+19, 1e+20, 1e+21], "seebeck_coefficient_microvolt_per_K": {"300 K": [-9, -10, -17, -37], "600 K": [-2, -3, -15, -73], "900 K": [5, 4, -8, -82]}, "seebeck_coefficient_with_scattering_by_density_of_states_microvolt_per_K": {"300 K": [102, 102, 97, 55], "600 K": [90, 91, 104, 131], "900 K": [69, 70, 79, 128]}, "seebeck_coefficient_by_axis_microvolt_per_K": {"a": {"300 K": [-10, -11, -18, -29], "600 K": [1, 0, -11, -56], "900 K": [13, 12, 3, -59]}, "c": {"300 K": [-2, -3, -14, -94], "600 K": [-29, -31, -55, -168], "900 K": [-57, -60, -83, -191]}}, "conductivity_over_relaxation_time_1e18_per_ohm_m_s": {"300 K": [27, 27, 28, 40], "600 K": [31, 31, 31, 41], "900 K": [37, 37, 37, 44]}, "conductivity_over_relaxation_time_by_axis_1e18_per_ohm_m_s": {"a": {"300 K": [36, 36, 38, 53], "600 K": [41, 41, 41, 52], "900 K": [49, 49, 48, 54]}, "c": {"300 K": [7.5, 7.5, 7.6, 14], "600 K": [9.6, 9.6, 9.8, 18], "900 K": [13, 13, 13, 23]}}, "undoped_seebeck_coefficient_microvolt_per_K": {"300 K": -9, "600 K": -2, "900 K": 5}, "undoped_seebeck_coefficient_with_scattering_by_density_of_states_microvolt_per_K": {"300 K": 102, "600 K": 90, "900 K": 69}, "undoped_seebeck_coefficient_by_axis_microvolt_per_K": {"a": {"300 K": -10, "600 K": 1, "900 K": 13}, "c": {"300 K": -2, "600 K": -28, "900 K": -57}}, "undoped_conductivity_over_relaxation_time_1e18_per_ohm_m_s": {"300 K": 27, "600 K": 31, "900 K": 37}, "undoped_conductivity_over_relaxation_time_by_axis_1e18_per_ohm_m_s": {"a": {"300 K": 36, "600 K": 41, "900 K": 49}, "c": {"300 K": 7.5, "600 K": 9.6, "900 K": 13}}, "undoped_carriers_of_each_sign_per_cm3": {"300 K": 1.4e+20, "600 K": 1.8e+20, "900 K": 2.5e+20}, "fermi_level_above_the_conduction_band_bottom_eV": {"300 K": [0.05, 0.05, 0.07, 0.17], "600 K": [0.01, 0.01, 0.03, 0.14], "900 K": [-0.04, -0.04, -0.02, 0.09]}, "conductivity_mass_in_electron_masses": {"300 K": [0.64, 0.64, 0.67, 1.0], "600 K": [0.86, 0.86, 0.89, 1.1], "900 K": [1.1, 1.1, 1.1, 1.2]}, "seebeck_mass_in_electron_masses": {"300 K": [1.7, 1.7, 1.7, 2.4], "600 K": [2.3, 2.3, 2.4, 3.2], "900 K": [3.1, 3.1, 3.1, 3.6]}, "highest_power_factor_over_relaxation_time_1e10_W_per_m_K2_s": {"300 K": 5.3, "600 K": 22, "900 K": 30}, "doping_at_that_power_factor_per_cm3": {"300 K": 1e+21, "600 K": 1e+21, "900 K": 1e+21}, "seebeck_coefficient_at_that_power_factor_microvolt_per_K": {"300 K": -37, "600 K": -73, "900 K": -82}, "overlap_of_these_bands_eV": 0.41}, "structure": {"cell": {"a": 4.407, "c": 8.007}, "sites": [["La", "2a", 0, 0, 0], ["Pd", "2c", "1/3", "2/3", 0.25], ["As", "2d", "1/3", "2/3", 0.75]], "relaxed_in": "r²SCAN", "starting_structure": "a calculated one from the Materials Project"}, "ground_state": {"method": "r²SCAN", "program": "dft", "energy_above_hull_meV_per_atom": 0, "magnetic_order": "none"}, "notes_on_the_results": {"notes": ["The bands are r²SCAN's, corrected by a fit to HSE06's own levels at 67 k-points. Near the edges the fit misses a point that is left out of it by about 4 meV, on average.", "The bands have an overlap of 0.41 eV, against an overlap of 0.34 eV in r²SCAN with spin–orbit coupling. A narrow gap or an overlap can change much with the method, and these results with it. HSE06 was made self-consistent on a thin k-mesh, which can widen a narrow gap by about 0.05 eV. HSE06 places f bands only roughly, so these results would be unreliable if the narrow f bands of La lay near a band edge, which this calculation doesn't tell.", "Within 0.3 eV of their bottom, the conduction bands have minima at M (3 valleys) and at M (3 valleys, 0.27 eV higher). Valleys with a barrier of under 15 meV between them count as one. Where two bands cross, the interpolation can make the crossing look like a valley.", "The sums count the calculated bands' states within 1.2 eV of the band edges, with BoltzTraP2's limit on the Fermi function's argument (fd._FD_XMAX) set to 60. For the second set, our script finds the mean squared velocity at each energy in bins of 0.005 meV, on up to eight randomly shifted k-meshes.", "BoltzTraP2 interpolated the bands from 3,518 k-points that symmetry leaves distinct, and misses further points near the edges by about 1 meV. The crystal's lattice planes lie up to 8.0 Å apart, so each k-point near a band edge was put on a line of 20 across the zone, at right angles to those planes. As a check, the sums were repeated with lines of half as many, and with a Fourier series that is smoother from one line to the next, and on a coarser mesh of the interpolated bands, each time with other random shifts. That changes the given tables of Seebeck coefficients and conductivities by 3% or less, with a coefficient's size taken as at least 86 μV/K and at most 500.", "If the real crystal has a gap, even HSE06 may leave it too narrow or closed, since the structure was relaxed without one, which can move the bonds that set it.", "The undoped crystal's own electrons and holes change the coefficient by 10 μV/K or more up to 10²¹ per cm³ at 300 K, up to 10²¹ at 600 K and up to 10²¹ at 900 K, and the second set's often at heavier doping and lower temperature too. Those values, of which some even have their sign reversed, hang on the overlap, and on giving electrons and holes the same relaxation time.", "The undoped values hang on the overlap, and the coefficient above all on the assumption that electrons and holes have the same relaxation time. At 300 and 600 K the two sets disagree even in its sign, so the bands alone don't settle it.", "The highest power factor is sought among the dopings of 10¹⁷ to 10²¹ per cm³ that give the coefficient the carriers' own sign, and leave the Fermi level within 0.5 eV of the overlap. At 300, 600 and 900 K it is still rising at one of those limits. At 300, 600 and 900 K its coefficient is under 100 μV/K in size, so the carriers' own conduction of heat would leave a poor thermoelectric."]}, "run_times": {"this_property": ["r²SCAN+SOC single point with band energies, 30 runs (6 atoms, 500 k-points): from 12 s (bands at 17 k-points) to 2.4 min (bands at 149 k-points) on 16 vCPUs, summing to 20 min.", "Gaussian-process model of a hybrid's correction to the bands, 4 runs: 2 to 3 s each on 4 vCPUs (Intel Xeon), summing to 9 s.", "HSE06+SOC single point with band energies, 3 runs (6 atoms, 32 k-points, light settings): from 6.7 min to 9.4 min (both of those: bands at 18 k-points) on 16 vCPUs (AMD EPYC), summing to 24 min.", "BoltzTraP2, band interpolation and Boltzmann transport, 3 runs (6 atoms, 8 bands): from 2.8 min (3,013 irreducible k-points) to 4.9 min (3,518 irreducible k-points) on 16 vCPUs (AMD EPYC), summing to 12 min.", "BoltzTraP2, band interpolation and Boltzmann transport (6 atoms, 8 bands, 3,518 irreducible k-points): 96 s on 4 vCPUs (AMD EPYC).", "BoltzTraP2, band interpolation and search for valleys (6 atoms, 8 bands, 707 irreducible k-points): 55 s on 4 vCPUs (Intel Xeon).", "Together these used 15 vCPU-hours."]}}